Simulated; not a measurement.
{"material": "amorphous B₁O₀.₉₁N₀.₃₉ on GaN", "family": "amorphous insulators on GaN and silicon carbide", "design": {"channel": "GaN", "host": "B", "guest": null, "share": 0.5, "nitrogen": 0.3}, "what": "one cell of amorphous B₁O₀.₉₁N₀.₃₉", "formula": "B59N23O54", "method": "Quenched from the melt with the learned potential PET-MAD, which also gave the vibrations, and relaxed with its cell in r²SCAN (our DFT code). The gap with vibrations is from one snapshot, so its difference from the gap at rest is noisy. A gap is at Γ. It passes over one filled level for every 20 anions, and up to as many empty ones that are spread over fewer than ten atoms. The optical permittivity is from r²SCAN in VASP.", "check_against_measurements": {"summary": "Barriers for holes were compared with 18 photoemission values from three groups, mostly of simple oxides on GaN. A change of insulator within one group's values was 0.63 eV off, against 1.03 eV for predicting no change, but among the metal oxides alone it was hardly better than predicting no change. Barriers for electrons failed the same check (1.6 eV off, no better than no change), and oxynitrides, the interface's own dipole and the other properties are unchecked.", "properties": {"barrier for holes": {"bar": "missed, with an error in a change of 0.63 eV, where 0.5 was allowed and predicting no change gives 1.03", "least_change_taken_as_resolved": "0.65 eV"}}, "failed": {"barrier for electrons": "an error in a change of 1.63 eV, against a bar of 0.50 and 1.60 for predicting no change"}}, "known_limit": "Against 12 measured cases on GaN and SiC, ten of this method's conduction edges were within about 0.8 eV, as often high as low. MgO's was about 3 eV too low, and that of an oxide of Al and Ti 1.5 eV too high. So a change in the barrier for electrons between insulators was no better than predicting none.", "caveats": ["By our own rule, a cell is partly crystallised if its cations' strongest Bragg peak is over half a perfect crystal's. Glassy ones have 0.15 to 0.4 of it, and some lie between.", "The hybrid's gaps of these glasses can miss those of real films by about 2 eV either way. Silica's is 9.9 eV against a measured 8.9 (Afanas'ev and Stesmans, 2000), and MgO's barriers on GaN are 2.3 eV for holes and 0.1 for electrons, against a measured 1.2 and 2.8 (Supardan and colleagues, 2019)."], "quench_ps": 13.8, "partly_crystallised": false, "density_g_cm3": 1.728, "optical_permittivity_zz": 2.349, "gap_ev": {"r2scan": 5.008, "hse06": 5.964, "dielectric_dependent_pbe0": 8.453, "dielectric_dependent_pbe0_with_vibrations": 8.218}, "cations": {"B": {"anions_around": 2.983, "median_bond_angstrom": 1.393}}, "largest_force_left_ev_angstrom": 0.038, "structure_from_learned_potential": {"lattice_angstrom": [[12.146, 0.0, 0.0], [0.0, 12.146, 0.0], [0.0, 0.0, 12.146]], "sites_fractional": [["B", 0.8909, 0.3034, 0.0786], ["B", 0.8111, 0.8069, 0.2854], ["B", 0.3376, 0.9849, 0.1013], ["N", 0.5622, 0.8668, 0.6899], ["B", 0.6111, 0.7161, 0.1573], ["B", 0.1595, 0.7325, 0.8516], ["B", 0.6497, 0.5149, 0.8637], ["O", 0.7561, 0.3072, 0.3076], ["N", 0.6578, 0.9997, 0.4521], ["O", 0.5759, 0.3732, 0.6594], ["B", 0.7767, 0.8238, 0.0855], ["N", 0.942, 0.4574, 0.8623], ["O", 0.2329, 0.448, 0.0541], ["O", 0.3758, 0.9688, 0.6601], ["B", 0.7379, 0.6045, 0.2863], ["B", 0.0545, 0.6332, 0.183], ["O", 0.0876, 0.0355, 0.5696], ["B", 0.0308, 0.4297, 0.7838], ["O", 0.2121, 0.8188, 0.8982], ["O", 0.8198, 0.8625, 0.989], ["B", 0.7485, 0.7083, 0.5634], ["B", 0.1912, 0.9832, 0.2375], ["N", 0.9324, 0.5959, 0.7214], ["B", 0.2138, 0.5219, 0.849], ["O", 0.5695, 0.9007, 0.3042], ["B", 0.1891, 0.7677, 0.2544], ["B", 0.3192, 0.4284, 0.9851], ["B", 0.091, 0.1423, 0.2912], ["O", 0.0953, 0.7343, 0.2005], ["B", 0.5982, 0.2115, 0.1031], ["O", 0.0065, 0.3602, 0.6967], ["O", 0.1951, 0.013, 0.7302], ["O", 0.3205, 0.1536, 0.6914], ["O", 0.5853, 0.5985, 0.8181], ["B", 0.4826, 0.9611, 0.2569], ["O", 0.8196, 0.0294, 0.5689], ["N", 0.6078, 0.425, 0.9311], ["O", 0.9579, 0.4792, 0.5482], ["B", 0.8714, 0.5332, 0.8036], ["B", 0.4803, 0.3855, 0.5953], ["O", 0.2977, 0.2371, 0.0993], ["B", 0.6336, 0.7999, 0.6277], ["O", 0.8559, 0.2354, 0.1581], ["B", 0.2387, 0.1645, 0.1613], ["O", 0.2605, 0.6993, 0.3077], ["N", 0.4198, 0.3685, 0.0158], ["B", 0.8773, 0.6756, 0.4145], ["B", 0.4081, 0.2217, 0.6799], ["O", 0.7581, 0.5011, 0.332], ["O", 0.6315, 0.4166, 0.2076], ["B", 0.9977, 0.4999, 0.1296], ["B", 0.0205, 0.0148, 0.9564], ["O", 0.8245, 0.9402, 0.8086], ["O", 0.834, 0.8392, 0.1807], ["O", 0.1516, 0.2079, 0.2225], ["B", 0.4031, 0.2693, 0.0788], ["B", 0.7167, 0.0655, 0.5247], ["B", 0.7952, 0.1114, 0.6424], ["O", 0.6686, 0.1809, 0.1857], ["B", 0.2077, 0.918, 0.9554], ["B", 0.3839, 0.4892, 0.4491], ["B", 0.5169, 0.4388, 0.0104], ["O", 0.1509, 0.2675, 0.4723], ["B", 0.9207, 0.3949, 0.9581], ["O", 0.9624, 0.2884, 0.5203], ["N", 0.4645, 0.9073, 0.8374], ["O", 0.5041, 0.7423, 0.1728], ["B", 0.5731, 0.9939, 0.3728], ["N", 0.2605, 0.0497, 0.1679], ["O", 0.6629, 0.8516, 0.875], ["B", 0.2159, 0.4982, 0.1536], ["O", 0.6403, 0.2382, 0.0011], ["N", 0.7549, 0.5454, 0.812], ["B", 0.7647, 0.2068, 0.7939], ["B", 0.4617, 0.826, 0.1108], ["O", 0.4829, 0.052, 0.3304], ["B", 0.0886, 0.939, 0.5214], ["B", 0.7195, 0.8912, 0.4453], ["N", 0.6514, 0.6154, 0.2077], ["N", 0.6944, 0.8074, 0.5223], ["O", 0.505, 0.2073, 0.7382], ["B", 0.7597, 0.2385, 0.2178], ["O", 0.9855, 0.6956, 0.4059], ["N", 0.2904, 0.4225, 0.4439], ["O", 0.3037, 0.5296, 0.2162], ["O", 0.2161, 0.8755, 0.2509], ["B", 0.4078, 0.8909, 0.9386], ["O", 0.1373, 0.4595, 0.795], ["B", 0.2973, 0.0443, 0.6947], ["O", 0.2076, 0.6311, 0.8677], ["N", 0.1038, 0.5235, 0.1814], ["O", 0.7974, 0.8869, 0.3637], ["O", 0.4723, 0.4676, 0.5213], ["B", 0.3161, 0.6021, 0.3022], ["B", 0.2222, 0.3457, 0.4582], ["O", 0.9983, 0.01, 0.7429], ["N", 0.689, 0.6966, 0.6656], ["B", 0.5749, 0.8681, 0.8108], ["B", 0.9589, 0.577, 0.6055], ["B", 0.6804, 0.6237, 0.7559], ["O", 0.4506, 0.8076, 0.0019], ["N", 0.8339, 0.1327, 0.7519], ["O", 0.5261, 0.5239, 0.0833], ["B", 0.0457, 0.7352, 0.4979], ["B", 0.0909, 0.0224, 0.6874], ["O", 0.9501, 0.6053, 0.1407], ["O", 0.7011, 0.1592, 0.591], ["O", 0.4881, 0.207, 0.1205], ["O", 0.8327, 0.6487, 0.5187], ["O", 0.0677, 0.7449, 0.7877], ["O", 0.8671, 0.2921, 0.9647], ["B", 0.586, 0.2852, 0.7274], ["N", 0.1104, 0.9703, 0.9864], ["B", 0.7137, 0.4093, 0.2868], ["B", 0.0183, 0.68, 0.7114], ["O", 0.6736, 0.7791, 0.0888], ["B", 0.6443, 0.3136, 0.9194], ["B", 0.6003, 0.5188, 0.1677], ["O", 0.0133, 0.1867, 0.3613], ["N", 0.4291, 0.9312, 0.1582], ["N", 0.0376, 0.6687, 0.5936], ["B", 0.9015, 0.0301, 0.8079], ["O", 0.3932, 0.5799, 0.3827], ["N", 0.3185, 0.9557, 0.9881], ["B", 0.4551, 0.918, 0.7189], ["O", 0.1066, 0.0313, 0.2958], ["B", 0.9759, 0.3771, 0.5904], ["N", 0.0925, 0.8398, 0.4897], ["B", 0.0385, 0.2478, 0.4503], ["N", 0.9483, 0.4084, 0.0741], ["N", 0.8048, 0.6929, 0.3224], ["N", 0.6806, 0.2762, 0.8087], ["O", 0.3975, 0.3096, 0.6115], ["O", 0.3087, 0.4664, 0.8802], ["O", 0.9324, 0.0634, 0.9204], ["B", 0.7708, 0.8859, 0.8896]]}, "structure_after_r2scan": {"lattice_angstrom": [[11.736, -0.461, -0.021], [-0.461, 12.11, -0.099], [-0.021, -0.099, 12.348]], "sites_fractional": [["B", 0.8795, 0.2811, 0.0433], ["B", 0.8181, 0.8258, 0.2972], ["B", 0.3396, 0.9813, 0.1152], ["N", 0.5723, 0.8693, 0.7064], ["B", 0.6102, 0.7229, 0.1635], ["B", 0.17, 0.7333, 0.8481], ["B", 0.6292, 0.517, 0.8541], ["O", 0.7877, 0.3218, 0.259], ["N", 0.6614, 0.0066, 0.4672], ["O", 0.6022, 0.3733, 0.6454], ["B", 0.7847, 0.848, 0.1033], ["N", 0.9293, 0.4602, 0.8439], ["O", 0.2053, 0.4296, 0.0515], ["O", 0.3894, 0.9689, 0.6754], ["B", 0.7452, 0.6151, 0.2766], ["B", 0.0442, 0.6098, 0.1809], ["O", 0.0969, 0.0271, 0.5782], ["B", 0.02, 0.4433, 0.7611], ["O", 0.2183, 0.8262, 0.8957], ["O", 0.8286, 0.8885, 0.0085], ["B", 0.7494, 0.7175, 0.5679], ["B", 0.1911, 0.9635, 0.2568], ["N", 0.9219, 0.5968, 0.7086], ["B", 0.2109, 0.5281, 0.8474], ["O", 0.5695, 0.9011, 0.3195], ["B", 0.1924, 0.7464, 0.2608], ["B", 0.2966, 0.4177, 0.985], ["B", 0.0831, 0.1149, 0.3101], ["O", 0.0961, 0.7097, 0.2012], ["B", 0.5817, 0.2164, 0.0934], ["O", 0.9947, 0.3756, 0.6725], ["O", 0.2033, 0.0102, 0.7386], ["O", 0.3262, 0.1477, 0.6619], ["O", 0.5691, 0.6032, 0.8137], ["B", 0.4836, 0.9587, 0.2716], ["O", 0.8183, 0.0411, 0.5941], ["N", 0.5825, 0.4245, 0.9161], ["O", 0.9186, 0.4826, 0.5332], ["B", 0.858, 0.5362, 0.7907], ["B", 0.511, 0.3771, 0.5727], ["O", 0.2706, 0.2197, 0.0986], ["B", 0.6393, 0.8064, 0.638], ["O", 0.8412, 0.2061, 0.1134], ["B", 0.2222, 0.1436, 0.1688], ["O", 0.2659, 0.6787, 0.3074], ["N", 0.3959, 0.3606, 0.0153], ["B", 0.881, 0.6926, 0.416], ["B", 0.4237, 0.2145, 0.6524], ["O", 0.7755, 0.511, 0.3083], ["O", 0.645, 0.4211, 0.1811], ["B", 0.9787, 0.4809, 0.1169], ["B", 0.0336, 0.0256, 0.9621], ["O", 0.8327, 0.9546, 0.8277], ["O", 0.847, 0.8629, 0.1964], ["O", 0.1349, 0.1804, 0.2324], ["B", 0.3789, 0.2599, 0.0743], ["B", 0.7175, 0.0744, 0.5463], ["B", 0.7935, 0.1224, 0.6687], ["O", 0.6518, 0.1888, 0.1767], ["B", 0.2127, 0.921, 0.9599], ["B", 0.3969, 0.4865, 0.4512], ["B", 0.4991, 0.4346, 0.0025], ["O", 0.1421, 0.2707, 0.4786], ["B", 0.9083, 0.3931, 0.9322], ["O", 0.9444, 0.2942, 0.5016], ["N", 0.4767, 0.9137, 0.8528], ["O", 0.4987, 0.7395, 0.178], ["B", 0.5745, 0.9953, 0.3882], ["N", 0.2559, 0.034, 0.1825], ["O", 0.6722, 0.8443, 0.8891], ["B", 0.1957, 0.4748, 0.1532], ["O", 0.629, 0.2508, 0.9968], ["N", 0.7404, 0.5486, 0.806], ["B", 0.7884, 0.2308, 0.8299], ["B", 0.4614, 0.8265, 0.1209], ["O", 0.4841, 0.0499, 0.3452], ["B", 0.1161, 0.9319, 0.5334], ["B", 0.7261, 0.9033, 0.4586], ["N", 0.6542, 0.6211, 0.2], ["N", 0.6995, 0.8171, 0.5328], ["O", 0.51, 0.2131, 0.7275], ["B", 0.7594, 0.237, 0.1874], ["O", 0.9934, 0.7164, 0.4085], ["N", 0.2888, 0.4388, 0.4802], ["O", 0.2893, 0.5059, 0.215], ["O", 0.2162, 0.8568, 0.2691], ["B", 0.4158, 0.8971, 0.9516], ["O", 0.1308, 0.4768, 0.7795], ["B", 0.3069, 0.0414, 0.6944], ["O", 0.2183, 0.6367, 0.8751], ["N", 0.081, 0.4974, 0.183], ["O", 0.8063, 0.9028, 0.3781], ["O", 0.498, 0.4641, 0.5061], ["B", 0.3171, 0.5813, 0.2977], ["B", 0.2164, 0.3558, 0.4804], ["O", 0.0026, 0.0345, 0.747], ["N", 0.6883, 0.7017, 0.6678], ["B", 0.5841, 0.8671, 0.8253], ["B", 0.934, 0.5843, 0.5892], ["B", 0.6706, 0.6279, 0.7544], ["O", 0.4527, 0.8125, 0.0125], ["N", 0.837, 0.1461, 0.7729], ["O", 0.5204, 0.5191, 0.0764], ["B", 0.0646, 0.7368, 0.5022], ["B", 0.098, 0.0265, 0.6947], ["O", 0.9371, 0.5857, 0.1277], ["O", 0.701, 0.1676, 0.6129], ["O", 0.4678, 0.2021, 0.1101], ["O", 0.8343, 0.6605, 0.5197], ["O", 0.0828, 0.7346, 0.7761], ["O", 0.8567, 0.2777, 0.9256], ["B", 0.6061, 0.2861, 0.717], ["N", 0.1115, 0.9646, 0.9905], ["B", 0.7344, 0.4185, 0.2536], ["B", 0.0259, 0.6696, 0.7], ["O", 0.6757, 0.8007, 0.1089], ["B", 0.6309, 0.3197, 0.9091], ["B", 0.6036, 0.5212, 0.1536], ["O", 0.0057, 0.1584, 0.3792], ["N", 0.4312, 0.9292, 0.1713], ["N", 0.0417, 0.6598, 0.5849], ["B", 0.9098, 0.0535, 0.8191], ["O", 0.4049, 0.5602, 0.3672], ["N", 0.3267, 0.9602, 0.0009], ["B", 0.4675, 0.9231, 0.736], ["O", 0.1072, 0.0067, 0.3196], ["B", 0.9529, 0.3863, 0.5701], ["N", 0.1371, 0.8337, 0.5059], ["B", 0.0275, 0.2412, 0.4527], ["N", 0.9292, 0.3933, 0.0464], ["N", 0.8058, 0.7091, 0.3262], ["N", 0.6885, 0.2868, 0.8104], ["O", 0.4311, 0.2877, 0.5698], ["O", 0.2941, 0.4641, 0.8857], ["O", 0.9573, 0.0894, 0.9281], ["B", 0.7797, 0.8972, 0.9073]]}, "run_times": ["r²SCAN and HSE06 on the channel's crystal in our DFT code (4 atoms): 11 s on 16 vCPUs (Intel Xeon).", "melt, quench and vibrations of the glass with PET-MAD, 6 runs (136 atoms): 3,403 to 3,578 s each on 4 vCPUs (AMD EPYC).", "r²SCAN relaxation of the glass in our DFT code, 6 runs (136 atoms): 225 to 454 s each on 16 vCPUs (AMD EPYC).", "levels of the glass in our DFT code, once with HSE06 and twice with dielectric-dependent PBE0, 6 runs (136 atoms): 219 to 426 s each on 16 vCPUs (AMD EPYC, Intel Xeon).", "melt and quench of the insulator on the channel with PET-MAD, 10 runs (321 atoms): 818 to 4,338 s each on 16 vCPUs (AMD EPYC, Intel Xeon).", "r²SCAN relaxation of the stack in our DFT code, 10 runs (411 atoms): 404 to 1,639 s each on 16 vCPUs (AMD EPYC, Intel Xeon)."]}